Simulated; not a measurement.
{"material": "amorphous N₅₂Si₄₈ at 2.539 g/cm³", "nominal_atomic_percent": {"N": 52.0, "Si": 48.0}, "how_its_cells_were_made": "Learned potentials (NEPs) cooled 6 melts of about 100 atoms (starting temperature 4000 to 4500 K) at 7.4 to 30 K/ps, at the stated density. Of several coolings of each, the amorphous one of lowest energy was annealed by the learned potential PET-MAD. The amorphous ones were 4 from NEP89 and 2 from the NEP fitted to PBEsol. VASP, in r²SCAN+rVV10 without spin, then relaxed each glass's atoms at 0 K. Springs hindered gas molecules from forming while it was hot. The density is an input. So fast a quench leaves far more dangling bonds than a real film has, and the composition may really crystallise or unmix.", "cells": 6, "density": {"method": "It's an input.", "g_per_cm3": 2.54}, "pressure": {"method": "The static pressure at that density, in r²SCAN+rVV10 by our DFT code.", "known_error": "It was within 1.5 GPa of VASP's in 19 films. It depends on the quench, and isn't a prediction of a deposited film's stress.", "gpa": -5.9}, "thermal_conductivity": {"method": "Calculated by the harmonic theory of Allen and Feldman, in r²SCAN+rVV10 without spin, by our plane-wave PAW DFT code. That relaxed each cell's atoms again at its volume, to 0.003 eV/Å, and found its force constants by perturbation theory, at 500 eV and the k-point (¼, ¼, ¼). They were interpolated to 4×4×4 wavevectors, with the long-ranged forces of the Born charges. Those forces are left out in cells 1, 2 and 5, where the filled and empty levels at that k-point, which may be a defect's, lie within 0.5 eV, and the levels there are smeared by 0.05 eV. A mode's diffusivity sums its couplings to the others by the heat flux, and we gave that sum's delta function a Gaussian's standard deviation of 1.6 to 1.7 meV, which is four spacings of the lower half of the modes. The modes have Bose–Einstein statistics, and the structure is frozen at every temperature. Anharmonicity, the long free paths of sound waves, any electrons' heat and a film's interfaces are left out.", "known_error": "It failed its check, and can read far too low. For 17 films of silicon nitride, silicon and carbon at room temperature, it gave a median 0.7 of the measured value, and 0.4 to 1.0 for eight in ten. It told them apart no better than one constant does. Hydrogenated silicon came out at a third of the measured value, and a bulk diamond-like carbon at under a tenth. Three carbon films read 0.8 to 1.5 at room temperature, and 0.4 to 0.9 at 100 K.", "numerical_tests": "In tests on ten networks' cells, more k-points moved the value at 300 K by 1% or less, and the Born charges' forces by up to 3%. Twice the atoms raised silicon's by 11%. VASP's force constants, with our own sum, agreed within about 1% in one cell.", "cautions": ["Some of these results are doubtful; see the notes after them."], "at_300_k_w_per_m_k": 1.07, "its_standard_error_over_the_cells": 0.02, "by_cell_at_300_k_w_per_m_k": {"1": 1.03, "2": 1.05, "3": 1.0, "4": 1.13, "5": 1.11, "6": 1.09}, "thermal_diffusivity_at_300_k_mm2_per_s": 0.591, "by_temperature_w_per_m_k": {"100 K": 0.426, "150 K": 0.667, "200 K": 0.845, "250 K": 0.974, "300 K": 1.07, "400 K": 1.19, "500 K": 1.26, "600 K": 1.31}, "notes_on_the_results": {"cautions": ["In every cell, halving or doubling the Gaussian changes the value at 100 K by 12 to 20%."]}}, "minimum_thermal_conductivity": {"method": "Cahill and Pohl's formula, for comparison, with the speeds of sound from Voigt's averages of VASP's r²SCAN+rVV10 elastic constants. For those a learned potential proposed how the ions follow a strain.", "known_error": "For 17 films, the value at 300 K was a median 0.75 of the measured one, and 0.55 to 1.5 for eight in ten. It told them apart no better than one constant does.", "longitudinal_and_transverse_speeds_km_per_s": [9.05, 5.45], "at_300_k_w_per_m_k": 1.4, "at_high_temperature_w_per_m_k": 2.0}, "thermodynamics": {"method": "Our harmonic sums over the same r²SCAN+rVV10 modes of our DFT code, at constant volume.", "known_error": "They weren't checked against measurements. They leave out anharmonicity, expansion, the glass transition and the configurational entropy.", "heat_capacity_j_per_g_k": {"100 K": 0.181, "150 K": 0.339, "200 K": 0.484, "250 K": 0.609, "300 K": 0.712, "400 K": 0.862, "500 K": 0.957, "600 K": 1.02}, "vibrational_entropy_at_300_k_j_per_k_and_mole_of_atoms": 11.4, "zero_point_energy_mev_per_atom": 102.0}, "vibrations": {"method": "Our sums over the same harmonic r²SCAN+rVV10 modes and Allen–Feldman diffusivities of our DFT code, with the cells pooled. A participation ratio is 1 where all atoms share a mode's energy equally.", "known_error": "They weren't checked against measurements. In four cells of various glasses, VASP's wavenumbers agreed within about 5 cm⁻¹ (root mean square). So small a cell describes the lowest band poorly, and overstates a localised mode's participation ratio.", "columns": ["per cent of the modes", "their mean diffusivity in mm²/s", "per cent of the conductivity at 300 K", "their mean participation ratio at Γ", "per cent of the infrared intensity at Γ, by the Born charges of cells 3, 4 and 6"], "by_wavenumber_per_cm": {"0 to 100": [1.3, 2.369, 8.8, 0.06, 0.1], "100 to 200": [7.9, 1.01, 21.8, 0.39, 0.5], "200 to 300": [13.0, 0.722, 23.8, 0.48, 1.1], "300 to 400": [14.9, 0.609, 20.5, 0.5, 2.8], "400 to 500": [12.4, 0.469, 11.5, 0.47, 5.0], "500 to 600": [9.3, 0.388, 5.9, 0.41, 6.3], "600 to 700": [9.1, 0.249, 3.1, 0.34, 9.2], "700 to 800": [8.9, 0.154, 1.5, 0.2, 24.5], "800 to 900": [9.8, 0.184, 1.5, 0.23, 25.5], "900 to 1000": [8.3, 0.22, 1.2, 0.21, 18.4], "1000 to 1100": [4.0, 0.165, 0.3, 0.13, 4.8], "1100 to 1200": [1.1, 0.022, 0.0, 0.04, 0.8], "1200 to 1300": [0.2, 0.013, 0.0, 0.02, 1.0]}}, "dielectric_response": {"method": "Perturbation theory in r²SCAN+rVV10 by our DFT code, on a shifted 2×2×2 mesh, with the ions' part from the harmonic modes at Γ. One soft mode can dominate that part in a cell, so these are medians over cells 3, 4 and 6.", "known_error": "These weren't checked against measurements, and defect levels in a quenched cell's gap can inflate them. In 16 cells the electronic constant was a median 7% above that of a method in VASP, and the static one 11%.", "electronic_dielectric_constant": 4.99, "static_dielectric_constant": 9.11, "mean_born_charges_e": {"N": -2.58, "Si": 2.8}}, "notes_on_the_results": {"remarks": ["The cells that count have small voids, as 2% of their volume lies over 2.5 Å from any atom."]}, "run_times": ["r²SCAN+rVV10 relaxation, perturbation theory and Allen–Feldman sums in our DFT code, 3 runs (100 atoms): 529 to 553 s each on 16 vCPUs (AMD EPYC).", "r²SCAN+rVV10 relaxation, perturbation theory with a field and Allen–Feldman sums in our DFT code, 3 runs (100 atoms): 700 to 794 s each on 16 vCPUs (AMD EPYC)."]}